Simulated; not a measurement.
{"formula": "C7H6CoN4", "space_group": "C2/c", "property": "band gap and magnetic moments under pressure", "method": {"name": "r²SCAN+rVV10, from cells of slightly less and more volume with the shape and atoms relaxed, at 0 K", "program": "dft", "known_error": "In our tests of r²SCAN on nine mostly stiff crystals without moments, the gap's dE/d ln V was on average 1.0 eV from the measured one and its dE/dP 7 meV per GPa, though a soft crystal's error per GPa can be many times that, and those tests say nothing of a magnet's slopes."}, "notes": ["Its molecules, chains or layers are only weakly bound to one another, so the modulus, and any slope per GPa, is rough.", "The remaining notes are on the crystal's structure and ground state.", "Without a U, the gap in r²SCAN+rVV10 of a compound with moments on an open d shell can be several times too narrow.", "r²SCAN+rVV10 can choose the wrong magnetic order, or give one to a crystal that really has none."], "caution": "Some of these results are doubtful; see the notes after them.", "values": {"gap_slope_with_pressure_meV_per_GPa": -20.3, "gap_slope_with_log_volume_eV": 0.33, "least_direct_gap_slope_with_log_volume_eV": 0.35, "log_moment_slope_with_log_volume": 0.02, "hydrostatic_bulk_modulus_GPa": 16.0}, "structure": {"cell": {"a": 9.562, "b": 14.054, "c": 6.977, "beta": 117.82}, "sites": [["Co", "4e", 0, 0.0191, 0.25], ["C", "4e", 0, 0.7175, 0.25], ["C", "8f", 0.1463, 0.3415, 0.8224], ["C", "8f", 0.2139, 0.4027, -0.0003], ["C", "8f", 0.2458, 0.3492, 0.7279], ["N", "8f", 0.1347, 0.0902, 0.1579], ["N", "8f", 0.1553, 0.0569, 0.9901], ["H", "8f", 0.0114, 0.2357, 0.8819], ["H", "8f", 0.1761, 0.4198, 0.1197], ["H", "8f", 0.2363, 0.3161, 0.5826]], "relaxed_in": "r²SCAN+rVV10", "starting_structure": "a measured one from the Crystallography Open Database"}, "ground_state": {"method": "r²SCAN+rVV10", "program": "dft", "energy_above_hull_meV_per_atom": 230, "band_gap_eV": 2.14, "magnetic_order": "antiferromagnetic"}, "notes_on_the_results": {"notes": ["With 2% less and more volume (steps of 0.02 in ln V), and the shape and atoms relaxed, in the same magnetic order, the pressure changes by +0.35 and −0.29 GPa, which is a bulk modulus of 16.0 GPa. Each 1% of volume changes a by −0.19%, b by 0.69% and c by 0.44%, and the angles too.", "The r²SCAN+rVV10 gap changes by −7 meV when squeezed and by +6 meV when stretched, so dE/d ln V is 0.33 eV and dE/dP is −20.3 meV per GPa.", "The least direct gap changes by −8 meV when squeezed and by +6 meV when stretched, so its dE/d ln V is 0.35 eV and its dE/dP is −21.7 meV per GPa.", "The integral of the spin density's size, which is 0.16 μB per atom, changes by −0.05% when squeezed and by +0.05% when stretched, so d ln m/d ln V is 0.02.", "A slope of under 1 eV in the volume is within the method's error, so even its sign is unsure."]}, "run_times": {"this_property": ["r²SCAN+rVV10 relaxation in a fixed cell, 9 runs (36 atoms, 96 k-points, spin-polarised): from 44 s (1 step) to 2.1 min (7 steps) on 16 vCPUs (AMD EPYC), summing to 14 min.", "r²SCAN+rVV10 single point with band energies, 3 runs (36 atoms, 96 k-points, spin-polarised): from 45 s to 47 s (both of those: bands at 50 k-points) on 16 vCPUs (AMD EPYC), summing to 2.3 min.", "Together these used 4.3 vCPU-hours."]}}